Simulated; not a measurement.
{"formula": "Y3Ni", "space_group": "Pnma", "property": "magnetic moments under pressure", "method": {"name": "r²SCAN, from cells of slightly less and more volume with the shape and atoms relaxed, at 0 K", "program": "dft", "known_error": "In our tests of r²SCAN on three strongly magnetic metals, the net moment's fall with pressure was within 12% of the measured one in two of them, but three times too small in YFe₂, and in 29 crystals whose d ln m/d ln V was 1 or more, another meta-GGA found no magnetic order in half, and typically differed by a factor of two in the rest."}, "caution": "The crystal's structure or ground state is in some doubt; see the notes after the results.", "values": {"log_moment_slope_with_log_volume": 1.21, "hydrostatic_bulk_modulus_GPa": 51.3}, "structure": {"cell": {"a": 6.873, "b": 9.8, "c": 6.333}, "sites": [["Y", "4c", 0.0378, 0.25, 0.1462], ["Y", "8d", 0.1702, 0.0686, 0.6804], ["Ni", "4c", 0.3839, 0.25, 0.9436]], "relaxed_in": "r²SCAN", "starting_structure": "a calculated one from the Materials Project"}, "ground_state": {"method": "r²SCAN", "program": "dft", "energy_above_hull_meV_per_atom": 0, "magnetic_order": "ferromagnetic"}, "notes_on_the_results": {"notes": ["With 2% less and more volume (steps of 0.02 in ln V), and the shape and atoms relaxed, in the same magnetic order, the pressure changes by +1.06 and −0.99 GPa, which is a bulk modulus of 51.3 GPa. Each 1% of volume changes a by 0.30%, b by 0.43% and c by 0.27%.", "The integral of the spin density's size, which is 0.27 μB per atom, changes by −2.53% when squeezed and by +2.30% when stretched, so d ln m/d ln V is 1.21. The net moment changes by −0.020 and +0.013 μB per formula unit.", "The remaining notes are on the crystal's structure and ground state.", "DFT often gives a metal weak moments that the real one lacks, so this one's may not be real."]}, "run_times": {"this_property": ["r²SCAN relaxation in a fixed cell, 8 runs (16 atoms, 216 k-points, spin-polarised): from 89 s (3 steps) to 2.8 min (4 steps) on 16 vCPUs (AMD EPYC), summing to 17 min."]}}